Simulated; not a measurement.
{"formula": "MgGaON", "space_group": "Pca2_1", "property": "electric field gradients and quadrupole couplings", "method": {"name": "r²SCAN", "program": "dft", "known_error": "In our tests on 74 crystals, 83 quadrupole couplings of various elements lay typically 10% from the measured ones, and within 25% four times in five, though small ones can be far off."}, "notes": ["The gradients are for atoms at rest. Vzz is the tensor's principal value of largest size. A coupling is the size of eQVzz/h, for the isotope's tabulated quadrupole moment Q (Stone, IAEA, INDC(NDS)-0833, 2021).", "The remaining notes are on the crystal's structure and ground state.", "The gap in r²SCAN is typically 20 to 30% too narrow, by our tests."], "values": {"sites": {"Mg": {"Vzz_1e21_V_per_m2": -0.82, "asymmetry": 0.56, "isotope": "25Mg", "quadrupole_coupling_size_MHz": 3.95, "highest_NQR_line_MHz": 1.12}, "Ga": {"Vzz_1e21_V_per_m2": 8.12, "asymmetry": 0.02, "Vzz_axis": "towards a neighbouring O", "isotope": "69Ga", "quadrupole_coupling_size_MHz": 33.6, "highest_NQR_line_MHz": 16.8}, "O": {"Vzz_1e21_V_per_m2": 3.98, "asymmetry": 0.1, "isotope": "17O", "quadrupole_coupling_size_MHz": 2.47, "highest_NQR_line_MHz": 0.738}, "N": {"Vzz_1e21_V_per_m2": -2.99, "asymmetry": 0.07, "isotope": "14N", "quadrupole_coupling_size_MHz": 1.48, "highest_NQR_line_MHz": 1.13}}}, "structure": {"cell": {"a": 5.605, "b": 6.443, "c": 5.193}, "sites": [["Mg", "4a", 0.0857, 0.1283, 0], ["Ga", "4a", 0.0879, 0.6137, 0.007], ["O", "4a", 0.0744, 0.131, 0.6138], ["N", "4a", 0.0921, 0.6186, 0.6375]], "relaxed_in": "r²SCAN", "starting_structure": "a calculated one from the Open Quantum Materials Database"}, "ground_state": {"method": "r²SCAN", "program": "dft", "energy_above_hull_meV_per_atom": 131, "magnetic_order": "none"}, "notes_on_the_results": {"notes": ["Among the atoms of Ga, Vzz lies along 4 different directions.", "By Löwdin's projections, Ga's p orbital along the axis of Vzz holds 0.46 electrons, and the two across it 0.51 each on average. These counts move charge from anions to cations, so they compare only between sites with like neighbours, and to about 0.03 electron. In our tests an imbalance of under 0.2 electron followed the gradient poorly."]}, "run_times": {"this_property": ["r²SCAN single point with electric field gradients (16 atoms, 200 k-points): 14 s on 4 vCPUs (AMD EPYC).", "r²SCAN single point (16 atoms, 200 k-points): 49 s on 4 vCPUs (Intel Xeon).", "Together these used 4.2 vCPU-minutes."]}}